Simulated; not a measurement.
{"formula": "Sr3LaAs3", "space_group": "P2_13", "property": "orbital make-up of the electronic states", "method": {"name": "r²SCAN+rVV10, with Löwdin's projections of the states", "program": "our DFT code", "known_error": "In our tests on 61 crystals, our DFT code and VASP agreed within 0.05 eV on a centre and 1 point on a share nine times in ten, but another choice of orbitals often changes a share by 10 to 60% of itself, and typically moves a centre by 0.1 eV, or by 0.3 for an early metal's d and 0.7 for a metal's p."}, "notes": ["Our DFT code projects the states on free atoms' orbitals, made orthogonal by Löwdin's method, and our own script averages over energy, so counts and shares are approximate.", "A shell's centre is the mean energy of the middle 80% of its filled states, over all its element's atoms, and its marks are the means around their 10% and 90% points. Its count includes its share of the bonds, so a formally empty shell has one too.", "Energies are from the valence-band top, and states are counted down to −12 eV, or −17 for La 5d, As 4s and As 4p. A shell may have gaps between its marks, so its centre is a mean and needn't be a level. Weight in a distant band can pull a mark far out, and the centre too.", "The shares of the highest filled and the lowest empty state are means over any states that are degenerate with them. Those within 0.3 eV can differ, since a flatter band nearby can outweigh that state.", "The rest of the states lies in shells that aren't named, such as most elements' outer s, or in no orbital, as between the atoms. Most metals' empty p shells aren't projected on, so their neighbours' counts and shares take in part of that weight.", "The empty d shell of Sr is projected on for the shares, and not for the counts.", "The d shells of Sr and La are wide enough to take in part of the neighbours' states, so their weight in the filled states can be too high.", "The f shell of La is empty in the free atom, so its count is mixed in from other states, and its weight in the filled states depends much on the projection.", "r²SCAN puts the empty f levels of La too low, so their share of the lowest empty states can be too high.", "The remaining notes are on the crystal's structure and ground state.", "The gap in r²SCAN+rVV10 is typically 20 to 30% too narrow, by our tests."], "values": {"filled_shells": {"La 5d": {"electrons_per_atom": 2.0, "centre_eV": null, "lower_mark_eV": null, "upper_mark_eV": -0.8}, "La 4f": {"electrons_per_atom": 0.2, "centre_eV": -0.99, "lower_mark_eV": -3.4, "upper_mark_eV": -0.4}, "As 4s": {"electrons_per_atom": 1.7, "centre_eV": -9.38, "lower_mark_eV": -9.6, "upper_mark_eV": -9.2}, "As 4p": {"electrons_per_atom": 4.6, "centre_eV": -1.35, "lower_mark_eV": -2.4, "upper_mark_eV": -0.6}}, "shares_within_0.3_eV_of_the_valence_band_top_percent": {"As 4p": 77, "Sr 4d": 11, "La 5d": 5, "La 4f": 4, "the rest": 3}, "shares_within_0.3_eV_of_the_conduction_band_bottom_percent": {"La 5d": 45, "Sr 4d": 40, "As 4p": 4, "La 4f": 4, "As 4s": 1, "the rest": 6}, "shares_of_the_highest_filled_state_percent": {"As 4p": 85, "La 4f": 6, "Sr 4d": 4, "La 5d": 3, "the rest": 3}, "shares_of_the_lowest_empty_state_percent": {"Sr 4d": 47, "La 5d": 44, "La 4f": 3, "As 4p": 2, "As 4s": 2, "the rest": 2}}, "structure": {"cell": {"a": 9.37}, "sites": [["Sr", "4a", 0.0667, 0.0667, 0.0667], ["Sr", "4a", 0.5701, 0.5701, 0.5701], ["Sr", "4a", 0.8145, 0.8145, 0.8145], ["La", "4a", 0.314, 0.314, 0.314], ["As", "12b", 0.007, 0.2503, 0.3789]], "relaxed_in": "r²SCAN+rVV10", "starting_structure": "a calculated one from the Alexandria database"}, "ground_state": {"method": "r²SCAN+rVV10", "program": "our DFT code", "energy_above_hull_meV_per_atom": 0, "magnetic_order": "none"}, "notes_on_the_results": {"notes": ["Part of La 5d lies far down, among the s bands, which pull its lower mark down to −7.6 eV, and can pull its centre too, which comes out at −2.01 eV, so neither is given as a value."]}, "run_times": {"this_property": ["Our DFT code, r²SCAN+rVV10 single point with density of states, 2 runs (28 atoms, 3×3×3 k-mesh, 6×6×6 k-mesh for the density of states): 1.7 to 2.3 min each on 16 vCPUs (AMD EPYC).", "Of these, the runs added for the analysis of the shells (methods run: r²SCAN+rVV10) used 28 vCPU-minutes.", "Of these, the runs added for the analysis of the band edges (methods run: r²SCAN+rVV10) used 37 vCPU-minutes.", "A calculation may also rest on runs that weren't added for it."]}}